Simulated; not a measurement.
{"formula": "Ca4P2Te", "space_group": "Fd-3m", "property": "lattice thermal conductivity", "of": {"temperature_K": 600}, "method": {"name": "the phonons' Boltzmann equation with three-phonon, four-phonon and isotope scattering, and wave-like tunnelling between branches, on forces from r²SCAN+rVV10", "program": "The DFT code, phono3py 4.13 and FourPhonon 1.3, with our own scripts for the force constants", "known_error": "In our test of r²SCAN near 300 K on 44 crystals that are bonded in three dimensions, it lay typically 13% above single crystals' measured values and 50% above polycrystals', and one in ten was off by a factor of 2."}, "notes": ["The crystal is taken as perfectly ordered, and any mixing of its elements on one kind of site, as in a solid solution, would usually lower the conductivity, and greatly if their masses differ widely.", "The conductivity is a mean over directions, for the perfect lattice as it is at 0 K, whether or not that survives to this temperature.", "The force constants were fitted to the forces in 44 randomly displaced supercells, with Born charges found by perturbation theory with r²SCAN.", "The strongest bonds set the cubic forces' share, which says little of a loosely held atom.", "The carriers' medians are weighted by the heat that each mode carries, and that of the free path needn't be the product of the other two. These medians follow whichever modes still carry the heat, so more scattering can raise them.", "Branches are counted from the lowest at each wavevector.", "The phonons' mesh has 729 wavevectors, and a listed mode's share of the heat is that of all its equivalent wavevectors together. The modes nearest Γ also stand for the longer waves that the mesh misses, so their shares, and those of the lowest frequencies, depend on the mesh.", "Tunnelling between branches is in the conductivity, and is left out of the shares of the heat and of the medians.", "Wavevectors q are in the reciprocal axes of the conventional cell.", "The values leave out spin–orbit coupling.", "The remaining notes are on the crystal's structure and ground state.", "The gap in r²SCAN+rVV10 is typically 20 to 30% too narrow, by our tests."], "values": {"conductivity_W_per_m_K": 1.8, "isotopically_pure_conductivity_W_per_m_K": 1.8, "conductivity_in_100_nm_grains_W_per_m_K": 1.5, "frequency_below_which_heat_is_carried_in_100_nm_grains_cm-1": {"50%": 64, "90%": 138}, "percent_of_heat_by_the_lowest_three_branches_in_100_nm_grains": 48, "lattice_thermal_diffusivity_mm2_per_s": 1.5, "isochoric_heat_capacity_MJ_per_m3_K": 1.23, "heat_carriers": {"median_free_path_nm": 9.1, "median_speed_km_per_s": 2.3, "median_lifetime_ps": 5.1, "percent_of_heat_capacity_that_carries_half_the_heat": 2.2}, "frequency_below_which_heat_is_carried_cm-1": {"50%": 42, "90%": 130}, "percent_of_heat_by_frequency_cm-1": {"0 to 20": 13, "20 to 40": 35, "40 to 60": 11, "60 to 80": 4, "80 to 100": 10, "100 to 120": 16, "120 to 140": 5, "140 to 160": 2, "160 to 180": 2, "over 180": 3}, "percent_of_heat_by_branch": {"1": 16, "2": 21, "3": 19, "4": 1, "5": 2, "6": 1, "7 to 42": 39}, "modes_that_carry_the_most_heat": [{"branch": 3, "at": "q = (1/9, 1/9, 1/9)", "equivalent_wavevectors": 8, "frequency_cm-1": 25, "speed_km_per_s": 4.6, "lifetime_ps": 30, "percent_of_heat": 8.0}, {"branch": 1, "at": "q = (1/3, 1/9, 1/9)", "equivalent_wavevectors": 24, "frequency_cm-1": 20, "speed_km_per_s": 2.5, "lifetime_ps": 18, "percent_of_heat": 2.8}, {"branch": 3, "at": "q = (1/3, 1/9, 1/9)", "equivalent_wavevectors": 24, "frequency_cm-1": 43, "speed_km_per_s": 3.9, "lifetime_ps": 7.0, "percent_of_heat": 2.8}, {"branch": 3, "at": "q = (2/9, 0, 0)", "equivalent_wavevectors": 6, "frequency_cm-1": 25, "speed_km_per_s": 4.0, "lifetime_ps": 19, "percent_of_heat": 2.7}, {"branch": 2, "at": "q = (2/9, 2/9, 0)", "equivalent_wavevectors": 12, "frequency_cm-1": 21, "speed_km_per_s": 2.4, "lifetime_ps": 33, "percent_of_heat": 2.7}, {"branch": 2, "at": "q = (1/3, 1/9, 1/9)", "equivalent_wavevectors": 24, "frequency_cm-1": 22, "speed_km_per_s": 2.1, "lifetime_ps": 21, "percent_of_heat": 2.4}, {"branch": 3, "at": "q = (2/9, 2/9, 0)", "equivalent_wavevectors": 12, "frequency_cm-1": 38, "speed_km_per_s": 4.0, "lifetime_ps": 9.7, "percent_of_heat": 2.3}, {"branch": 2, "at": "q = (2/9, 0, 0)", "equivalent_wavevectors": 6, "frequency_cm-1": 15, "speed_km_per_s": 2.3, "lifetime_ps": 48, "percent_of_heat": 2.3}], "heat_capacity_weighted_anharmonic_linewidth_percent_of_frequency": 3.5, "cubic_forces_at_classical_thermal_displacements_percent_of_harmonic": 29, "four_phonon_percent_of_heat_carrying_phonons_scattering": 9, "tunnelling_percent_of_conductivity": 19}, "structure": {"origin_choice": 2, "cell": {"a": 12.287}, "sites": [["Ca", "32e", 0.2312, 0.2312, 0.2312], ["P", "16c", 0, 0, 0], ["Te", "8b", 0.375, 0.375, 0.375]], "relaxed_in": "r²SCAN+rVV10", "starting_structure": "a calculated one from the Alexandria database"}, "ground_state": {"method": "r²SCAN+rVV10", "program": "dft", "energy_above_hull_meV_per_atom": 77, "magnetic_order": "none"}, "notes_on_the_results": {"notes": ["The conductivity would be 9% higher without four-phonon scattering, and 2% lower in the relaxation-time approximation.", "Our own correction for the longest sound waves, which phono3py's mesh samples poorly, gives 8% of the conductivity.", "The grains' walls are taken to scatter every phonon. The conductivity in grains includes 0.33 W/(m K) of tunnelling, which was calculated again with the walls' scattering added to the modes' widths.", "Tunnelling isn't calculated again for the mean values without four-phonon scattering and with one isotope of each element, but is held at 0.34 W/(m K).", "By the fitted force constants, the lowest optical mode at Γ is 71 cm⁻¹, with 89% of its kinetic energy on Te and 11% on Ca; and the lowest mode of the waves that double the cell, at L, is 33 cm⁻¹, moving the atoms mostly across the wavevector, with 47% of its kinetic energy on Ca, 36% on Te and 17% on P. Under 40 cm⁻¹ the fit can be off by tens of cm⁻¹, and can hide a weak instability. A mode can be low because its atoms are heavy, so these shares needn't show which atom is held most loosely.", "A separate calculation of its harmonic spectrum, by frozen waves, found no imaginary mode at its own wavevectors.", "The remaining notes are on the crystal's structure and ground state.", "The crystal's relaxation began in space group I4_1/amd with 14 atoms in the primitive cell, and ended within 0.03 Å of the higher symmetry of space group Fd-3m.", "The crystal lies 77 meV per atom above another structure of this formula, one built by analogy with a form of Ca₄Sb₂Te, in space group I-42d."]}, "run_times": {"this_property": ["Drawing of randomly displaced supercells: 1 s on 4 vCPUs (Intel Xeon).", "r²SCAN+rVV10 single point, 48 runs: from 5 s (42 atoms, 4 k-points) to 60 s (70 atoms, 2×2×2 k-mesh) on 16 vCPUs, summing to 21 min.", "r²SCAN DFPT permittivity and Born charges with their ground state (14 atoms, 3×3×3 k-mesh, further k-points of its own for the field's response): 27 s on 16 vCPUs (Intel Xeon).", "phono3py and FourPhonon, phonon Boltzmann transport with three-phonon scattering and randomly sampled four-phonon processes, after a fit of force constants to given forces (14 atoms, 729 three-phonon q-points): 2.6 min on 16 vCPUs (AMD EPYC).", "Together these used 6.5 vCPU-hours."]}}